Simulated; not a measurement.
{"formula": "RaU2O7", "space_group": "I4_1/amd", "property": "relaxed structure and formation energy", "method": {"name": "r²SCAN", "program": "dft", "known_error": "On compounds of Pa to Cm in our tests, with or without rVV10, it missed over 50 measured formation enthalpies by 0.07 to 0.08 eV per atom and 147 volumes by 2.2% on average."}, "notes": ["DFT took every step of the relaxation. No distortion of lower symmetry was looked for, except any that an order of spins or orbitals brings, so the crystal may be unstable against one.", "The values with spin–orbit coupling rest on a further run, with no atom moved. All the others leave it out. With Pa to Cm we haven't tested the coupling's effect on the formation energy against measurement, and it can differ much between functionals and between programs.", "The hull is built from a list of measured and predicted phases of these elements, in the same method. Most of those were relaxed by a learned potential and then loosely by DFT, which in a few left the potential's cell as it was.", "In our tests the cohesive energies of Th to Cm missed by up to 1 eV per atom.", "A label such as O1 counts that element's sites, in the structure's order.", "The formation energy is relative to bcc Ra, α-U and O₂ molecules.", "Our list of phases has no other structure of this formula, so none was compared.", "Nearly all the compounds of Ra from which the hull is built are copies of like elements' compounds, so a missing competing phase is likelier than usual.", "Radium and uranium have no stable isotopes, so this crystal is radioactive.", "Where empty 5f levels set the gap, that in r²SCAN can be far narrower than a hybrid functional's, and we haven't tested it against measurement.", "With spin–orbit coupling a gap in r²SCAN is usually too narrow, so it needn't be nearer the real one than the gap without."], "structure": {"origin_choice": 2, "cell": {"a": 7.221, "c": 12.074}, "sites": [["Ra", "4a", 0, 0.75, 0.125], ["U", "8d", 0, 0, 0.5], ["O", "4b", 0, 0.25, 0.375], ["O", "8e", 0, 0.25, 0.155], ["O", "16f", 0.2414, 0, 0]], "relaxed_in": "r²SCAN", "before_relaxation": {"source": "a guess, made by putting other elements into another crystal's structure, with its cell estimated from like compounds, by learned potentials and a fit to DFT's volumes", "space_group": "I4_1/amd", "origin_choice": 2, "cell": {"a": 7.205, "c": 12.126}, "sites": [["Ra", "4a", 0, 0.75, 0.125], ["U", "8d", 0, 0, 0.5], ["O", "4b", 0, 0.25, 0.375], ["O", "8e", 0, 0.25, 0.155], ["O", "16f", 0.2359, 0, 0]]}}, "values": {"formation_energy_eV_per_atom": -3.365, "energy_above_hull_meV_per_atom": 0, "cohesive_energy_eV_per_atom": 6.59, "band_gap_eV": 2.4, "gap_is_direct": false, "least_direct_gap_eV": 2.42, "density_g_per_cm3": 8.59, "volume_Å3_per_atom": 15.74, "magnetic_order": "none", "formation_energy_with_spin_orbit_eV_per_atom": -3.398, "band_gap_with_spin_orbit_eV": 1.99, "least_direct_gap_with_spin_orbit_eV": 1.99, "dimensions_of_bonding": 3, "is_polar": false, "nearest_neighbours_Å": {"U–O": 1.87, "Ra–O": 2.93}, "neighbours": {"Ra": "10 O (8 at 2.93 and 2 at 3.38 Å) [4 more O at 3.63 Å]", "U": "6 O (2 at 1.87, 2 at 2.14 and 2 at 2.35 Å, the nearest two 180° apart) [UO₆ octahedron, uneven bonds, angles 72 to 108°]", "O1": "4 U at 2.35 Å", "O2": "2 U at 2.14 Å (115° apart) and 1 Ra at 3.38 Å", "O3": "1 U at 1.87 Å and 2 Ra at 2.93 Å"}, "shortest_distances_of_other_pairs_Å": {"U–U": 3.61}, "lowest_mixture_of_other_formulas": [{"formula": "RaUO4", "space_group": "Pbcm", "share_of_atoms": 0.6, "formation_energy_eV_per_atom": -3.393, "structure_is_by_analogy": true}, {"formula": "UO3", "space_group": "I4/mmm", "share_of_atoms": 0.4, "formation_energy_eV_per_atom": -3.24, "structure_is_from": "our own calculations"}], "energy_above_that_mixture_meV_per_atom": -33}, "notes_on_the_results": {"notes": ["Through its 10 O, Ra shares edges with 4 Ra, and corners with 12 U. Through its 6 O, U shares edges with 2 U, and corners with 6 Ra and 4 U (U–O–U 114°).", "The relaxed crystal is itself among the listed phases, one built by analogy with a form of BaU₂O₇.", "No moments survive from a start with parallel spins.", "The band gap is indirect, from the zone-boundary point k = (0, 0, 1) to Γ. The least direct gap lies at the zone-boundary point k = (0, 0, 1). Here k is in the reciprocal axes of the conventional cell."]}, "run_times": {"relaxation_and_ground_state": ["r²SCAN single point, 3 runs (20 atoms): from 23 s (3×3×3 k-mesh) to 61 s (32 k-points, spin-polarised) on 4 vCPUs (Intel Xeon), summing to 2.2 min.", "r²SCAN relaxation (20 atoms, 32 k-points, 7 steps): 1.9 min on 4 vCPUs (Intel Xeon).", "r²SCAN single point with band energies (20 atoms, 32 k-points, bands at 43 k-points): 16 s on 16 vCPUs (Intel Xeon).", "r²SCAN single point with band energies (20 atoms, 32 k-points, bands at 13 k-points): 24 s on 4 vCPUs (Intel Xeon).", "r²SCAN+SOC single point with band energies, 2 runs (20 atoms, 3×3×3 k-mesh): 68 s (bands at 9 k-points) and 4.8 min (with a search for the band edges over many further k-points) on 16 vCPUs (Intel Xeon).", "Together these used 2.0 vCPU-hours."]}}